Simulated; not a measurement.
{"material": "amorphous Mg₀.₇P₀.₃O₁.₄₅ on GaN", "family": "amorphous insulators on GaN and silicon carbide", "design": {"channel": "GaN", "host": "Mg", "guest": "P", "share": 0.3, "nitrogen": 0}, "what": "one periodic stack of amorphous Mg₀.₇P₀.₃O₁.₄₅ and GaN(0001), with two interfaces", "formula": "Ga120Mg37H18N120O86P16", "method": "Quenched from the melt with the learned potential PET-MAD, and partly relaxed in r²SCAN with the channel's inner planes held. The barriers use this stack's line-up, HSE06 edges for the channel, and dielectric-dependent PBE0 edges for the vibrating glass. The channel is two mirrored halves, whose backs are capped with hydrogen and face each other across a gap.", "check_against_measurements": {"summary": "Barriers for holes were compared with 18 photoemission values from three groups, mostly of simple oxides on GaN. A change of insulator within one group's values was 0.63 eV off, against 1.03 eV for predicting no change, but among the metal oxides alone it was hardly better than predicting no change. Barriers for electrons failed the same check (1.6 eV off, no better than no change), and oxynitrides, the interface's own dipole and the other properties are unchecked.", "properties": {"barrier for holes": {"bar": "missed, with an error in a change of 0.63 eV, where 0.5 was allowed and predicting no change gives 1.03", "least_change_taken_as_resolved": "0.65 eV"}}, "failed": {"barrier for electrons": "an error in a change of 1.63 eV, against a bar of 0.50 and 1.60 for predicting no change"}}, "known_limit": "Against 12 measured cases on GaN and SiC, ten of this method's conduction edges were within about 0.8 eV, as often high as low. MgO's was about 3 eV too low, and that of an oxide of Al and Ti 1.5 eV too high. So a change in the barrier for electrons between insulators was no better than predicting none.", "caveats": ["By our own rule, a cell is partly crystallised if its cations' strongest Bragg peak is over half a perfect crystal's. Glassy ones have 0.15 to 0.4 of it, and some lie between.", "The hybrid's gaps of these glasses can miss those of real films by about 2 eV either way. Silica's is 9.9 eV against a measured 8.9 (Afanas'ev and Stesmans, 2000), and MgO's barriers on GaN are 2.3 eV for holes and 0.1 for electrons, against a measured 1.2 and 2.8 (Supardan and colleagues, 2019)."], "why_null": "On GaN, this method put the conduction edge about 3 eV too low for MgO, and 1.5 eV too high for an oxide of Al and Ti, so it gives no barrier for electrons for insulators like those.", "against_photoemission": "This very pair wasn't compared. In the check's MgO on GaN, the insulator's conduction edge over the channel's valence edge is 2.91 eV below one group's measured value, and the barrier for holes is 1.12 eV above one group's measured value. This design may miss by another amount.", "quench_ps": 14.1, "partly_crystallised": false, "strongest_bragg_peak_of_the_cations": 0.17, "barriers_ev": {"electrons": null, "holes": 1.392}, "r2scan_gap_at_one_k_point_ev": 2.152, "largest_force_left_ev_angstrom": 0.352, "structure_from_learned_potential": {"lattice_angstrom": [[9.567, 5.524, 0.0], [-9.567, 5.524, 0.0], [0.0, 0.0, 47.541]], "sites_fractional": [["Ga", 0.0059, 0.5059, 0.5918], ["Ga", 0.1664, 0.8316, 0.5919], ["Ga", 0.0058, 0.9992, 0.5891], ["Ga", 0.1659, 0.3294, 0.588], ["Ga", 0.3345, 0.6676, 0.5881], ["Ga", 0.334, 0.1682, 0.5891], ["Ga", 0.5007, 0.5029, 0.5873], ["Ga", 0.6643, 0.8305, 0.5876], ["Ga", 0.4973, 0.997, 0.5926], ["Ga", 0.6718, 0.3415, 0.591], ["Ga", 0.8355, 0.6693, 0.5914], ["Ga", 0.8324, 0.168, 0.5841], ["N", 0.1699, 0.668, 0.5761], ["N", 0.3343, 0.0012, 0.5779], ["N", 0.1679, 0.1658, 0.5751], ["N", 0.3301, 0.4972, 0.5759], ["N", 0.5002, 0.8368, 0.5758], ["N", 0.5006, 0.3345, 0.5767], ["N", 0.6692, 0.6672, 0.5752], ["N", 0.8358, 0.0006, 0.5781], ["N", 0.6645, 0.1673, 0.578], ["N", 0.8394, 0.5042, 0.5769], ["N", 0.0008, 0.8334, 0.5764], ["N", 0.0004, 0.3336, 0.5766], ["Ga", 0.1666, 0.6671, 0.5355], ["Ga", 0.3329, 0.9992, 0.5362], ["Ga", 0.1672, 0.1663, 0.5346], ["Ga", 0.3331, 0.5, 0.5347], ["Ga", 0.4994, 0.8343, 0.5351], ["Ga", 0.5001, 0.3332, 0.5353], ["Ga", 0.6681, 0.6665, 0.5348], ["Ga", 0.8341, 0.9989, 0.5348], ["Ga", 0.6641, 0.1666, 0.5355], ["Ga", 0.8347, 0.5012, 0.5361], ["Ga", 0.0002, 0.8323, 0.5357], ["Ga", 0.0013, 0.3356, 0.5348], ["N", 0.0, 0.5, 0.5221], ["N", 0.1667, 0.8333, 0.5221], ["N", 0.0, 0.0, 0.5221], ["N", 0.1667, 0.3333, 0.5221], ["N", 0.3333, 0.6667, 0.5221], ["N", 0.3333, 0.1667, 0.5221], ["N", 0.5, 0.5, 0.5221], ["N", 0.6667, 0.8333, 0.5221], ["N", 0.5, 0.0, 0.5221], ["N", 0.6667, 0.3333, 0.5221], ["N", 0.8333, 0.6667, 0.5221], ["N", 0.8333, 0.1667, 0.5221], ["Ga", 0.0, 0.5, 0.4809], ["Ga", 0.1667, 0.8333, 0.4809], ["Ga", 0.0, 0.0, 0.4809], ["Ga", 0.1667, 0.3333, 0.4809], ["Ga", 0.3333, 0.6667, 0.4809], ["Ga", 0.3333, 0.1667, 0.4809], ["Ga", 0.5, 0.5, 0.4809], ["Ga", 0.6667, 0.8333, 0.4809], ["Ga", 0.5, 0.0, 0.4809], ["Ga", 0.6667, 0.3333, 0.4809], ["Ga", 0.8333, 0.6667, 0.4809], ["Ga", 0.8333, 0.1667, 0.4809], ["N", 0.1667, 0.6667, 0.4674], ["N", 0.3333, 1.0, 0.4674], ["N", 0.1667, 0.1667, 0.4674], ["N", 0.3333, 0.5, 0.4674], ["N", 0.5, 0.8333, 0.4674], ["N", 0.5, 0.3333, 0.4674], ["N", 0.6667, 0.6667, 0.4674], ["N", 0.8333, 1.0, 0.4674], ["N", 0.6667, 0.1667, 0.4674], ["N", 0.8333, 0.5, 0.4674], ["N", 0.0, 0.8333, 0.4674], ["N", 1.0, 0.3333, 0.4674], ["Ga", 0.1667, 0.6667, 0.4263], ["Ga", 0.3333, 1.0, 0.4263], ["Ga", 0.1667, 0.1667, 0.4263], ["Ga", 0.3333, 0.5, 0.4263], ["Ga", 0.5, 0.8333, 0.4263], ["Ga", 0.5, 0.3333, 0.4263], ["Ga", 0.6667, 0.6667, 0.4263], ["Ga", 0.8333, 1.0, 0.4263], ["Ga", 0.6667, 0.1667, 0.4263], ["Ga", 0.8333, 0.5, 0.4263], ["Ga", 0.0, 0.8333, 0.4263], ["Ga", 1.0, 0.3333, 0.4263], ["N", 0.0, 0.5, 0.4128], ["N", 0.1667, 0.8333, 0.4128], ["N", 0.0, 0.0, 0.4128], ["N", 0.1667, 0.3333, 0.4128], ["N", 0.3333, 0.6667, 0.4128], ["N", 0.3333, 0.1667, 0.4128], ["N", 0.5, 0.5, 0.4128], ["N", 0.6667, 0.8333, 0.4128], ["N", 0.5, 0.0, 0.4128], ["N", 0.6667, 0.3333, 0.4128], ["N", 0.8333, 0.6667, 0.4128], ["N", 0.8333, 0.1667, 0.4128], ["Ga", 0.0, 0.5, 0.3717], ["Ga", 0.1667, 0.8333, 0.3717], ["Ga", 0.0, 0.0, 0.3717], ["Ga", 0.1667, 0.3333, 0.3717], ["Ga", 0.3333, 0.6667, 0.3717], ["Ga", 0.3333, 0.1667, 0.3717], ["Ga", 0.5, 0.5, 0.3717], ["Ga", 0.6667, 0.8333, 0.3717], ["Ga", 0.5, 0.0, 0.3717], ["Ga", 0.6667, 0.3333, 0.3717], ["Ga", 0.8333, 0.6667, 0.3717], ["Ga", 0.8333, 0.1667, 0.3717], ["N", 0.1667, 0.6667, 0.3582], ["N", 0.3333, 1.0, 0.3582], ["N", 0.1667, 0.1667, 0.3582], ["N", 0.3333, 0.5, 0.3582], ["N", 0.5, 0.8333, 0.3582], ["N", 0.5, 0.3333, 0.3582], ["N", 0.6667, 0.6667, 0.3582], ["N", 0.8333, 1.0, 0.3582], ["N", 0.6667, 0.1667, 0.3582], ["N", 0.8333, 0.5, 0.3582], ["N", 0.0, 0.8333, 0.3582], ["N", 1.0, 0.3333, 0.3582], ["H", 0.3333, 1.0, 0.3367], ["H", 0.1667, 0.1667, 0.3367], ["H", 0.3333, 0.5, 0.3367], ["H", 0.5, 0.8333, 0.3367], ["H", 0.6667, 0.6667, 0.3367], ["H", 0.6667, 0.1667, 0.3367], ["H", 0.8333, 0.5, 0.3367], ["H", 0.0, 0.8333, 0.3367], ["H", 1.0, 0.3333, 0.3367], ["Ga", 0.0046, 0.4989, 0.0023], ["Ga", 0.1682, 0.8346, 0.0024], ["Ga", 0.9959, 0.0046, 0.9986], ["Ga", 0.1687, 0.3332, 0.0027], ["Ga", 0.3324, 0.6644, 0.0026], ["Ga", 0.3341, 0.1671, 0.9969], ["Ga", 0.502, 0.4996, 0.0001], ["Ga", 0.6675, 0.8333, 0.0004], ["Ga", 0.4979, 0.0014, 0.9979], ["Ga", 0.6653, 0.3331, 0.9985], ["Ga", 0.8427, 0.6738, 0.999], ["Ga", 0.832, 0.1679, 0.0], ["N", 0.1675, 0.6669, 0.0146], ["N", 0.3336, 0.0026, 0.0128], ["N", 0.1685, 0.1658, 0.0125], ["N", 0.3356, 0.5003, 0.0149], ["N", 0.4987, 0.833, 0.0129], ["N", 0.4984, 0.3309, 0.0129], ["N", 0.6736, 0.6679, 0.0126], ["N", 0.8303, 0.0008, 0.0141], ["N", 0.6632, 0.1671, 0.0135], ["N", 0.8379, 0.5042, 0.0117], ["N", 0.0022, 0.839, 0.0133], ["N", 0.0006, 0.3319, 0.0147], ["Ga", 0.1669, 0.6667, 0.0556], ["Ga", 0.3348, 0.0018, 0.0542], ["Ga", 0.1675, 0.1657, 0.0541], ["Ga", 0.3341, 0.4999, 0.0554], ["Ga", 0.5006, 0.8345, 0.0544], ["Ga", 0.4994, 0.3322, 0.054], ["Ga", 0.6678, 0.6669, 0.0543], ["Ga", 0.8332, 0.0004, 0.0546], ["Ga", 0.6659, 0.1666, 0.0541], ["Ga", 0.833, 0.5003, 0.0542], ["Ga", 0.9997, 0.8343, 0.0546], ["Ga", 0.9994, 0.3321, 0.0554], ["N", 0.0, 0.5, 0.0681], ["N", 0.1667, 0.8333, 0.0681], ["N", 0.0, 0.0, 0.0681], ["N", 0.1667, 0.3333, 0.0681], ["N", 0.3333, 0.6667, 0.0681], ["N", 0.3333, 0.1667, 0.0681], ["N", 0.5, 0.5, 0.0681], ["N", 0.6667, 0.8333, 0.0681], ["N", 0.5, 0.0, 0.0681], ["N", 0.6667, 0.3333, 0.0681], ["N", 0.8333, 0.6667, 0.0681], ["N", 0.8333, 0.1667, 0.0681], ["Ga", 0.0, 0.5, 0.1093], ["Ga", 0.1667, 0.8333, 0.1093], ["Ga", 0.0, 0.0, 0.1093], ["Ga", 0.1667, 0.3333, 0.1093], ["Ga", 0.3333, 0.6667, 0.1093], ["Ga", 0.3333, 0.1667, 0.1093], ["Ga", 0.5, 0.5, 0.1093], ["Ga", 0.6667, 0.8333, 0.1093], ["Ga", 0.5, 0.0, 0.1093], ["Ga", 0.6667, 0.3333, 0.1093], ["Ga", 0.8333, 0.6667, 0.1093], ["Ga", 0.8333, 0.1667, 0.1093], ["N", 0.1667, 0.6667, 0.1227], ["N", 0.3333, 1.0, 0.1227], ["N", 0.1667, 0.1667, 0.1227], ["N", 0.3333, 0.5, 0.1227], ["N", 0.5, 0.8333, 0.1227], ["N", 0.5, 0.3333, 0.1227], ["N", 0.6667, 0.6667, 0.1227], ["N", 0.8333, 1.0, 0.1227], ["N", 0.6667, 0.1667, 0.1227], ["N", 0.8333, 0.5, 0.1227], ["N", 0.0, 0.8333, 0.1227], ["N", 1.0, 0.3333, 0.1227], ["Ga", 0.1667, 0.6667, 0.1639], ["Ga", 0.3333, 1.0, 0.1639], ["Ga", 0.1667, 0.1667, 0.1639], ["Ga", 0.3333, 0.5, 0.1639], ["Ga", 0.5, 0.8333, 0.1639], ["Ga", 0.5, 0.3333, 0.1639], ["Ga", 0.6667, 0.6667, 0.1639], ["Ga", 0.8333, 1.0, 0.1639], ["Ga", 0.6667, 0.1667, 0.1639], ["Ga", 0.8333, 0.5, 0.1639], ["Ga", 0.0, 0.8333, 0.1639], ["Ga", 1.0, 0.3333, 0.1639], ["N", 0.0, 0.5, 0.1774], ["N", 0.1667, 0.8333, 0.1774], ["N", 0.0, 0.0, 0.1774], ["N", 0.1667, 0.3333, 0.1774], ["N", 0.3333, 0.6667, 0.1774], ["N", 0.3333, 0.1667, 0.1774], ["N", 0.5, 0.5, 0.1774], ["N", 0.6667, 0.8333, 0.1774], ["N", 0.5, 0.0, 0.1774], ["N", 0.6667, 0.3333, 0.1774], ["N", 0.8333, 0.6667, 0.1774], ["N", 0.8333, 0.1667, 0.1774], ["Ga", 0.0, 0.5, 0.2185], ["Ga", 0.1667, 0.8333, 0.2185], ["Ga", 0.0, 0.0, 0.2185], ["Ga", 0.1667, 0.3333, 0.2185], ["Ga", 0.3333, 0.6667, 0.2185], ["Ga", 0.3333, 0.1667, 0.2185], ["Ga", 0.5, 0.5, 0.2185], ["Ga", 0.6667, 0.8333, 0.2185], ["Ga", 0.5, 0.0, 0.2185], ["Ga", 0.6667, 0.3333, 0.2185], ["Ga", 0.8333, 0.6667, 0.2185], ["Ga", 0.8333, 0.1667, 0.2185], ["N", 0.1667, 0.6667, 0.232], ["N", 0.3333, 1.0, 0.232], ["N", 0.1667, 0.1667, 0.232], ["N", 0.3333, 0.5, 0.232], ["N", 0.5, 0.8333, 0.232], ["N", 0.5, 0.3333, 0.232], ["N", 0.6667, 0.6667, 0.232], ["N", 0.8333, 1.0, 0.232], ["N", 0.6667, 0.1667, 0.232], ["N", 0.8333, 0.5, 0.232], ["N", 0.0, 0.8333, 0.232], ["N", 1.0, 0.3333, 0.232], ["H", 0.3333, 1.0, 0.2534], ["H", 0.1667, 0.1667, 0.2534], ["H", 0.3333, 0.5, 0.2534], ["H", 0.5, 0.8333, 0.2534], ["H", 0.6667, 0.6667, 0.2534], ["H", 0.6667, 0.1667, 0.2534], ["H", 0.8333, 0.5, 0.2534], ["H", 0.0, 0.8333, 0.2534], ["H", 1.0, 0.3333, 0.2534], ["O", 0.9638, 0.7461, 0.8665], ["Mg", 0.2377, 0.6705, 0.7491], ["O", 0.3768, 0.2361, 0.7906], ["Mg", 0.7688, 0.1265, 0.685], ["O", 0.7666, 0.7779, 0.8493], ["Mg", 0.1014, 0.8539, 0.8089], ["O", 0.3154, 0.1916, 0.6292], ["Mg", 0.1719, 0.667, 0.6545], ["O", 0.5121, 0.5436, 0.8603], ["O", 0.8151, 0.1947, 0.8686], ["O", 0.7693, 0.5329, 0.7378], ["Mg", 0.8605, 0.5251, 0.7757], ["P", 0.7576, 0.2887, 0.8795], ["O", 0.6694, 0.3719, 0.6281], ["Mg", 0.0509, 0.3624, 0.6528], ["Mg", 0.1913, 0.5028, 0.8468], ["Mg", 0.4121, 0.9009, 0.8246], ["O", 0.7293, 0.6115, 0.8891], ["O", 0.3544, 0.9497, 0.8954], ["Mg", 0.9712, 0.0699, 0.8171], ["O", 0.0214, 0.3221, 0.7778], ["O", 0.9075, 0.7374, 0.9565], ["P", 0.8207, 0.0398, 0.7289], ["O", 0.6294, 0.807, 0.6256], ["Mg", 0.5337, 0.4375, 0.7097], ["P", 0.4275, 0.672, 0.7979], ["O", 0.892, 0.0493, 0.6997], ["Mg", 0.8458, 0.4474, 0.6571], ["Mg", 0.5613, 0.7346, 0.8473], ["O", 0.2529, 0.8313, 0.7283], ["O", 0.9605, 0.9099, 0.8032], ["O", 0.1318, 0.8917, 0.765], ["Mg", 0.5229, 0.2519, 0.6557], ["O", 0.8988, 0.7771, 0.7224], ["O", 0.6765, 0.912, 0.7306], ["P", 0.8379, 0.7579, 0.8751], ["O", 0.0429, 0.6859, 0.9195], ["O", 0.4654, 0.0885, 0.6767], ["O", 0.8522, 0.3757, 0.9047], ["O", 0.3029, 0.6183, 0.9624], ["Mg", 0.6895, 0.0872, 0.8365], ["O", 0.0276, 0.5497, 0.7451], ["Mg", 0.1046, 0.142, 0.7131], ["O", 0.0884, 0.177, 0.9038], ["O", 0.2029, 0.5093, 0.6744], ["O", 0.6289, 0.6396, 0.7203], ["O", 0.8271, 0.6825, 0.6294], ["P", 0.3489, 0.2136, 0.7592], ["Mg", 0.1453, 0.1268, 0.939], ["Mg", 0.9812, 0.647, 0.7159], ["O", 0.154, 0.9844, 0.715], ["O", 0.1693, 0.3517, 0.9627], ["P", 0.2215, 0.9434, 0.7378], ["O", 0.4724, 0.3452, 0.7459], ["Mg", 0.8771, 0.0662, 0.8892], ["O", 0.0312, 0.4993, 0.629], ["P", 0.5578, 0.5459, 0.8902], ["O", 0.3337, 0.1673, 0.9566], ["Mg", 0.6419, 0.3208, 0.8184], ["O", 0.0126, 0.4136, 0.8252], ["O", 0.2019, 0.3521, 0.864], ["O", 0.8544, 0.1548, 0.8124], ["P", 0.1684, 0.1613, 0.6406], ["O", 0.3628, 0.0814, 0.7482], ["O", 0.2628, 0.1611, 0.8707], ["O", 0.3601, 0.4226, 0.6953], ["O", 0.7713, 0.3898, 0.8555], ["Mg", 0.9581, 0.903, 0.7622], ["O", 0.7671, 0.7254, 0.7661], ["O", 0.8079, 0.3379, 0.7934], ["O", 0.3854, 0.5373, 0.7821], ["O", 0.5242, 0.6733, 0.669], ["Mg", 0.5009, 0.449, 0.7842], ["O", 0.4974, 0.5021, 0.9624], ["O", 0.1162, 0.9329, 0.9274], ["O", 0.0333, 0.4825, 0.962], ["Mg", 0.7922, 0.706, 0.8084], ["O", 0.0526, 0.0183, 0.6282], ["P", 0.9276, 0.3098, 0.8017], ["O", 0.118, 0.6107, 0.8658], ["P", 0.4707, 0.965, 0.6637], ["O", 0.8103, 0.1764, 0.728], ["Mg", 0.664, 0.0067, 0.9479], ["O", 0.5028, 0.0098, 0.631], ["Mg", 0.6595, 0.5413, 0.6476], ["Mg", 0.9843, 0.3545, 0.7396], ["Mg", 0.5472, 0.9786, 0.8899], ["Mg", 0.8231, 0.3369, 0.9452], ["O", 0.9879, 0.6332, 0.6752], ["Mg", 0.9974, 0.7832, 0.6512], ["Mg", 0.4959, 0.6571, 0.9453], ["O", 0.5391, 0.6553, 0.9066], ["O", 0.1501, 0.8052, 0.6287], ["P", 0.1527, 0.2038, 0.8733], ["O", 0.4862, 0.9888, 0.9594], ["O", 0.3427, 0.8257, 0.6683], ["O", 0.376, 0.7631, 0.7827], ["O", 0.6717, 0.4937, 0.802], ["O", 0.5842, 0.7495, 0.805], ["O", 0.705, 0.9891, 0.9106], ["O", 0.3571, 0.6475, 0.8277], ["Mg", 0.3849, 0.0866, 0.8607], ["O", 0.2488, 0.9053, 0.8376], ["O", 0.6064, 0.1938, 0.8887], ["Mg", 0.5092, 0.3529, 0.9437], ["O", 0.5352, 0.1224, 0.8295], ["P", 0.7612, 0.669, 0.7365], ["O", 0.5047, 0.5418, 0.6263], ["O", 0.3316, 0.6109, 0.7196], ["O", 0.1713, 0.4861, 0.9199], ["O", 0.8669, 0.8696, 0.8975], ["O", 0.5568, 0.9077, 0.8521], ["Mg", 0.0454, 0.5327, 0.9013], ["Mg", 0.8287, 0.8701, 0.9389], ["O", 0.6311, 0.42, 0.678], ["O", 0.1273, 0.3519, 0.7155], ["P", 0.1692, 0.4825, 0.9512], ["P", 0.0527, 0.7891, 0.9414], ["O", 0.2096, 0.1909, 0.7497], ["O", 0.168, 0.8111, 0.9633], ["O", 0.9257, 0.0508, 0.7508], ["O", 0.506, 0.4083, 0.905], ["P", 0.2592, 0.4742, 0.7015], ["O", 0.9559, 0.657, 0.8067], ["O", 0.1409, 0.2785, 0.6273], ["O", 0.8148, 0.1781, 0.9625], ["O", 0.0169, 0.1027, 0.8562], ["P", 0.5028, 0.6767, 0.6383], ["Mg", 0.956, 0.5591, 0.8405], ["Mg", 0.5416, 0.7611, 0.7064], ["O", 0.6578, 0.8282, 0.9613], ["Mg", 0.337, 0.9918, 0.9363], ["O", 0.9783, 0.0211, 0.9612], ["O", 0.8612, 0.2844, 0.6631], ["O", 0.5962, 0.9576, 0.676], ["Mg", 0.174, 0.8093, 0.8748], ["O", 0.16, 0.1661, 0.6714], ["O", 0.3646, 0.6628, 0.6271], ["O", 0.6728, 0.3552, 0.9604]]}, "structure_after_r2scan": {"lattice_angstrom": [[9.567, 5.524, 0.0], [-9.567, 5.524, 0.0], [0.0, 0.0, 47.541]], "sites_fractional": [["Ga", 0.0134, 0.5073, 0.5913], ["Ga", 0.1642, 0.8309, 0.5918], ["Ga", 0.0069, 0.001, 0.5899], ["Ga", 0.1644, 0.3333, 0.5903], ["Ga", 0.3286, 0.6643, 0.5904], ["Ga", 0.3347, 0.1704, 0.5894], ["Ga", 0.5031, 0.5047, 0.5882], ["Ga", 0.6662, 0.8337, 0.5867], ["Ga", 0.4951, 0.9953, 0.5929], ["Ga", 0.6696, 0.3378, 0.5917], ["Ga", 0.8344, 0.6679, 0.5937], ["Ga", 0.832, 0.1697, 0.5864], ["N", 0.1726, 0.6727, 0.5751], ["N", 0.3331, 0.0022, 0.5782], ["N", 0.1684, 0.1692, 0.5759], ["N", 0.3311, 0.4985, 0.5772], ["N", 0.4974, 0.8339, 0.5762], ["N", 0.501, 0.3365, 0.5767], ["N", 0.6713, 0.6682, 0.5757], ["N", 0.8379, 0.0036, 0.578], ["N", 0.6627, 0.1646, 0.5781], ["N", 0.8412, 0.5035, 0.5785], ["N", 0.9979, 0.8329, 0.5772], ["N", 0.999, 0.3312, 0.5763], ["Ga", 0.1677, 0.6679, 0.5353], ["Ga", 0.3327, 0.9993, 0.5365], ["Ga", 0.1672, 0.1671, 0.5353], ["Ga", 0.3327, 0.5002, 0.5357], ["Ga", 0.4982, 0.8336, 0.5356], ["Ga", 0.5001, 0.3336, 0.5356], ["Ga", 0.6686, 0.6663, 0.5352], ["Ga", 0.8349, 0.0004, 0.5353], ["Ga", 0.6644, 0.1661, 0.5359], ["Ga", 0.8353, 0.5016, 0.537], ["Ga", 0.9994, 0.832, 0.5363], ["Ga", 0.0009, 0.3344, 0.5352], ["N", 0.0, 0.5, 0.5221], ["N", 0.1667, 0.8333, 0.5221], ["N", 0.0, 0.0, 0.5221], ["N", 0.1667, 0.3333, 0.5221], ["N", 0.3333, 0.6667, 0.5221], ["N", 0.3333, 0.1667, 0.5221], ["N", 0.5, 0.5, 0.5221], ["N", 0.6667, 0.8333, 0.5221], ["N", 0.5, 0.0, 0.5221], ["N", 0.6667, 0.3333, 0.5221], ["N", 0.8333, 0.6667, 0.5221], ["N", 0.8333, 0.1667, 0.5221], ["Ga", 0.0, 0.5, 0.4809], ["Ga", 0.1667, 0.8333, 0.4809], ["Ga", 0.0, 0.0, 0.4809], ["Ga", 0.1667, 0.3333, 0.4809], ["Ga", 0.3333, 0.6667, 0.4809], ["Ga", 0.3333, 0.1667, 0.4809], ["Ga", 0.5, 0.5, 0.4809], ["Ga", 0.6667, 0.8333, 0.4809], ["Ga", 0.5, 0.0, 0.4809], ["Ga", 0.6667, 0.3333, 0.4809], ["Ga", 0.8333, 0.6667, 0.4809], ["Ga", 0.8333, 0.1667, 0.4809], ["N", 0.1667, 0.6667, 0.4674], ["N", 0.3333, 1.0, 0.4674], ["N", 0.1667, 0.1667, 0.4674], ["N", 0.3333, 0.5, 0.4674], ["N", 0.5, 0.8333, 0.4674], ["N", 0.5, 0.3333, 0.4674], ["N", 0.6667, 0.6667, 0.4674], ["N", 0.8333, 1.0, 0.4674], ["N", 0.6667, 0.1667, 0.4674], ["N", 0.8333, 0.5, 0.4674], ["N", 0.0, 0.8333, 0.4674], ["N", 1.0, 0.3333, 0.4674], ["Ga", 0.1667, 0.6667, 0.4263], ["Ga", 0.3333, 1.0, 0.4263], ["Ga", 0.1667, 0.1667, 0.4263], ["Ga", 0.3333, 0.5, 0.4263], ["Ga", 0.5, 0.8333, 0.4263], ["Ga", 0.5, 0.3333, 0.4263], ["Ga", 0.6667, 0.6667, 0.4263], ["Ga", 0.8333, 1.0, 0.4263], ["Ga", 0.6667, 0.1667, 0.4263], ["Ga", 0.8333, 0.5, 0.4263], ["Ga", 0.0, 0.8333, 0.4263], ["Ga", 1.0, 0.3333, 0.4263], ["N", 0.0, 0.5, 0.4128], ["N", 0.1667, 0.8333, 0.4128], ["N", 0.0, 0.0, 0.4128], ["N", 0.1667, 0.3333, 0.4128], ["N", 0.3333, 0.6667, 0.4128], ["N", 0.3333, 0.1667, 0.4128], ["N", 0.5, 0.5, 0.4128], ["N", 0.6667, 0.8333, 0.4128], ["N", 0.5, 0.0, 0.4128], ["N", 0.6667, 0.3333, 0.4128], ["N", 0.8333, 0.6667, 0.4128], ["N", 0.8333, 0.1667, 0.4128], ["Ga", 0.0, 0.5, 0.3717], ["Ga", 0.1667, 0.8333, 0.3717], ["Ga", 0.0, 0.0, 0.3717], ["Ga", 0.1667, 0.3333, 0.3717], ["Ga", 0.3333, 0.6667, 0.3717], ["Ga", 0.3333, 0.1667, 0.3717], ["Ga", 0.5, 0.5, 0.3717], ["Ga", 0.6667, 0.8333, 0.3717], ["Ga", 0.5, 0.0, 0.3717], ["Ga", 0.6667, 0.3333, 0.3717], ["Ga", 0.8333, 0.6667, 0.3717], ["Ga", 0.8333, 0.1667, 0.3717], ["N", 0.1667, 0.6667, 0.3582], ["N", 0.3333, 1.0, 0.3582], ["N", 0.1667, 0.1667, 0.3582], ["N", 0.3333, 0.5, 0.3582], ["N", 0.5, 0.8333, 0.3582], ["N", 0.5, 0.3333, 0.3582], ["N", 0.6667, 0.6667, 0.3582], ["N", 0.8333, 1.0, 0.3582], ["N", 0.6667, 0.1667, 0.3582], ["N", 0.8333, 0.5, 0.3582], ["N", 0.0, 0.8333, 0.3582], ["N", 1.0, 0.3333, 0.3582], ["H", 0.3333, 1.0, 0.3367], ["H", 0.1667, 0.1667, 0.3367], ["H", 0.3333, 0.5, 0.3367], ["H", 0.5, 0.8333, 0.3367], ["H", 0.6667, 0.6667, 0.3367], ["H", 0.6667, 0.1667, 0.3367], ["H", 0.8333, 0.5, 0.3367], ["H", 0.0, 0.8333, 0.3367], ["H", 1.0, 0.3333, 0.3367], ["Ga", 0.0011, 0.4976, 0.0026], ["Ga", 0.1642, 0.8324, 0.0022], ["Ga", 0.9879, 0.9995, 0.9971], ["Ga", 0.1654, 0.3319, 0.0024], ["Ga", 0.3289, 0.6632, 0.0027], ["Ga", 0.3293, 0.1643, 0.9966], ["Ga", 0.4978, 0.4967, 0.0006], ["Ga", 0.6634, 0.8326, 0.0005], ["Ga", 0.4937, 0.9998, 0.9983], ["Ga", 0.6615, 0.3312, 0.999], ["Ga", 0.8402, 0.6723, 0.9978], ["Ga", 0.8291, 0.1675, 0.9999], ["N", 0.1644, 0.6655, 0.0147], ["N", 0.3295, 0.0007, 0.0129], ["N", 0.1626, 0.1627, 0.0119], ["N", 0.332, 0.4989, 0.0151], ["N", 0.4945, 0.8318, 0.0134], ["N", 0.4941, 0.328, 0.0132], ["N", 0.6706, 0.6665, 0.0123], ["N", 0.827, 0.0001, 0.0139], ["N", 0.6603, 0.1654, 0.0137], ["N", 0.8347, 0.5027, 0.0119], ["N", 0.9988, 0.8374, 0.0131], ["N", 0.9979, 0.3308, 0.0148], ["Ga", 0.1666, 0.6667, 0.0556], ["Ga", 0.3341, 0.0015, 0.0541], ["Ga", 0.1664, 0.1649, 0.0536], ["Ga", 0.3336, 0.4997, 0.0554], ["Ga", 0.4999, 0.8343, 0.0545], ["Ga", 0.4987, 0.3316, 0.054], ["Ga", 0.6679, 0.6669, 0.0539], ["Ga", 0.8331, 0.0005, 0.0544], ["Ga", 0.6656, 0.1663, 0.0542], ["Ga", 0.8327, 0.5006, 0.054], ["Ga", 0.9991, 0.8343, 0.0542], ["Ga", 0.9991, 0.332, 0.0553], ["N", 0.0, 0.5, 0.0681], ["N", 0.1667, 0.8333, 0.0681], ["N", 0.0, 0.0, 0.0681], ["N", 0.1667, 0.3333, 0.0681], ["N", 0.3333, 0.6667, 0.0681], ["N", 0.3333, 0.1667, 0.0681], ["N", 0.5, 0.5, 0.0681], ["N", 0.6667, 0.8333, 0.0681], ["N", 0.5, 0.0, 0.0681], ["N", 0.6667, 0.3333, 0.0681], ["N", 0.8333, 0.6667, 0.0681], ["N", 0.8333, 0.1667, 0.0681], ["Ga", 0.0, 0.5, 0.1093], ["Ga", 0.1667, 0.8333, 0.1093], ["Ga", 0.0, 0.0, 0.1093], ["Ga", 0.1667, 0.3333, 0.1093], ["Ga", 0.3333, 0.6667, 0.1093], ["Ga", 0.3333, 0.1667, 0.1093], ["Ga", 0.5, 0.5, 0.1093], ["Ga", 0.6667, 0.8333, 0.1093], ["Ga", 0.5, 0.0, 0.1093], ["Ga", 0.6667, 0.3333, 0.1093], ["Ga", 0.8333, 0.6667, 0.1093], ["Ga", 0.8333, 0.1667, 0.1093], ["N", 0.1667, 0.6667, 0.1227], ["N", 0.3333, 1.0, 0.1227], ["N", 0.1667, 0.1667, 0.1227], ["N", 0.3333, 0.5, 0.1227], ["N", 0.5, 0.8333, 0.1227], ["N", 0.5, 0.3333, 0.1227], ["N", 0.6667, 0.6667, 0.1227], ["N", 0.8333, 1.0, 0.1227], ["N", 0.6667, 0.1667, 0.1227], ["N", 0.8333, 0.5, 0.1227], ["N", 0.0, 0.8333, 0.1227], ["N", 1.0, 0.3333, 0.1227], ["Ga", 0.1667, 0.6667, 0.1639], ["Ga", 0.3333, 1.0, 0.1639], ["Ga", 0.1667, 0.1667, 0.1639], ["Ga", 0.3333, 0.5, 0.1639], ["Ga", 0.5, 0.8333, 0.1639], ["Ga", 0.5, 0.3333, 0.1639], ["Ga", 0.6667, 0.6667, 0.1639], ["Ga", 0.8333, 1.0, 0.1639], ["Ga", 0.6667, 0.1667, 0.1639], ["Ga", 0.8333, 0.5, 0.1639], ["Ga", 0.0, 0.8333, 0.1639], ["Ga", 1.0, 0.3333, 0.1639], ["N", 0.0, 0.5, 0.1774], ["N", 0.1667, 0.8333, 0.1774], ["N", 0.0, 0.0, 0.1774], ["N", 0.1667, 0.3333, 0.1774], ["N", 0.3333, 0.6667, 0.1774], ["N", 0.3333, 0.1667, 0.1774], ["N", 0.5, 0.5, 0.1774], ["N", 0.6667, 0.8333, 0.1774], ["N", 0.5, 0.0, 0.1774], ["N", 0.6667, 0.3333, 0.1774], ["N", 0.8333, 0.6667, 0.1774], ["N", 0.8333, 0.1667, 0.1774], ["Ga", 0.0, 0.5, 0.2185], ["Ga", 0.1667, 0.8333, 0.2185], ["Ga", 0.0, 0.0, 0.2185], ["Ga", 0.1667, 0.3333, 0.2185], ["Ga", 0.3333, 0.6667, 0.2185], ["Ga", 0.3333, 0.1667, 0.2185], ["Ga", 0.5, 0.5, 0.2185], ["Ga", 0.6667, 0.8333, 0.2185], ["Ga", 0.5, 0.0, 0.2185], ["Ga", 0.6667, 0.3333, 0.2185], ["Ga", 0.8333, 0.6667, 0.2185], ["Ga", 0.8333, 0.1667, 0.2185], ["N", 0.1667, 0.6667, 0.232], ["N", 0.3333, 1.0, 0.232], ["N", 0.1667, 0.1667, 0.232], ["N", 0.3333, 0.5, 0.232], ["N", 0.5, 0.8333, 0.232], ["N", 0.5, 0.3333, 0.232], ["N", 0.6667, 0.6667, 0.232], ["N", 0.8333, 1.0, 0.232], ["N", 0.6667, 0.1667, 0.232], ["N", 0.8333, 0.5, 0.232], ["N", 0.0, 0.8333, 0.232], ["N", 1.0, 0.3333, 0.232], ["H", 0.3333, 1.0, 0.2534], ["H", 0.1667, 0.1667, 0.2534], ["H", 0.3333, 0.5, 0.2534], ["H", 0.5, 0.8333, 0.2534], ["H", 0.6667, 0.6667, 0.2534], ["H", 0.6667, 0.1667, 0.2534], ["H", 0.8333, 0.5, 0.2534], ["H", 0.0, 0.8333, 0.2534], ["H", 1.0, 0.3333, 0.2534], ["O", 0.989, 0.7738, 0.8635], ["Mg", 0.2784, 0.674, 0.7467], ["O", 0.4241, 0.2804, 0.7961], ["Mg", 0.7659, 0.1159, 0.6752], ["O", 0.7829, 0.7888, 0.8452], ["Mg", 0.1134, 0.8569, 0.8096], ["O", 0.3189, 0.1913, 0.6298], ["Mg", 0.1895, 0.6626, 0.652], ["O", 0.5212, 0.5724, 0.867], ["O", 0.8189, 0.197, 0.8689], ["O", 0.7994, 0.5427, 0.7357], ["Mg", 0.8569, 0.5307, 0.7763], ["P", 0.7574, 0.2897, 0.8789], ["O", 0.6534, 0.3512, 0.6284], ["Mg", 0.0596, 0.3693, 0.6519], ["Mg", 0.1911, 0.4973, 0.8466], ["Mg", 0.4263, 0.9219, 0.8209], ["O", 0.7571, 0.6242, 0.8849], ["O", 0.359, 0.9427, 0.8954], ["Mg", 0.9703, 0.0702, 0.8189], ["O", 0.013, 0.3044, 0.7752], ["O", 0.9016, 0.7234, 0.9574], ["P", 0.8493, 0.0413, 0.7179], ["O", 0.6481, 0.8227, 0.6251], ["Mg", 0.5666, 0.4469, 0.713], ["P", 0.4243, 0.6706, 0.7977], ["O", 0.8491, 0.0024, 0.6868], ["Mg", 0.8093, 0.4214, 0.6575], ["Mg", 0.5754, 0.7387, 0.8447], ["O", 0.3348, 0.8691, 0.7354], ["O", 0.9845, 0.9295, 0.8013], ["O", 0.1668, 0.8943, 0.7671], ["Mg", 0.5034, 0.2643, 0.6559], ["O", 0.9331, 0.7658, 0.7104], ["O", 0.7145, 0.9327, 0.7318], ["P", 0.858, 0.7755, 0.8714], ["O", 0.0344, 0.6766, 0.9198], ["O", 0.4673, 0.1002, 0.6749], ["O", 0.8463, 0.373, 0.9049], ["O", 0.2978, 0.6156, 0.9626], ["Mg", 0.6941, 0.1006, 0.836], ["O", 0.0765, 0.5525, 0.7386], ["Mg", 0.1749, 0.167, 0.7159], ["O", 0.0926, 0.1806, 0.9044], ["O", 0.2214, 0.5006, 0.6748], ["O", 0.6677, 0.6567, 0.7182], ["O", 0.8232, 0.6717, 0.6322], ["P", 0.3735, 0.2282, 0.7663], ["Mg", 0.1312, 0.1088, 0.9388], ["Mg", 0.9914, 0.6149, 0.7117], ["O", 0.2225, 0.0133, 0.72], ["O", 0.161, 0.3501, 0.9629], ["P", 0.2772, 0.9614, 0.7435], ["O", 0.4688, 0.3561, 0.7476], ["Mg", 0.8845, 0.0756, 0.8893], ["O", 0.1075, 0.5074, 0.6225], ["P", 0.5943, 0.5664, 0.8931], ["O", 0.3251, 0.1607, 0.9566], ["Mg", 0.6233, 0.323, 0.8127], ["O", 0.019, 0.4121, 0.8222], ["O", 0.2117, 0.3555, 0.8648], ["O", 0.8533, 0.1539, 0.8118], ["P", 0.1707, 0.1564, 0.6418], ["O", 0.4036, 0.1041, 0.7587], ["O", 0.2691, 0.1622, 0.8726], ["O", 0.402, 0.4317, 0.6917], ["O", 0.7751, 0.3911, 0.855], ["Mg", 0.023, 0.956, 0.7612], ["O", 0.8409, 0.7635, 0.7591], ["O", 0.8112, 0.3415, 0.7918], ["O", 0.3631, 0.5524, 0.776], ["O", 0.5589, 0.6898, 0.6684], ["Mg", 0.5182, 0.4972, 0.7826], ["O", 0.4826, 0.4905, 0.9631], ["O", 0.1103, 0.9234, 0.9275], ["O", 0.0281, 0.4824, 0.9624], ["Mg", 0.8166, 0.7261, 0.8041], ["O", 0.0564, 0.0167, 0.6288], ["P", 0.927, 0.3064, 0.7995], ["O", 0.1156, 0.6056, 0.8648], ["P", 0.4562, 0.9654, 0.6642], ["O", 0.8612, 0.1897, 0.7165], ["Mg", 0.6575, 0.01, 0.9481], ["O", 0.4877, 0.9901, 0.6312], ["Mg", 0.6601, 0.5762, 0.6569], ["Mg", 0.0233, 0.3548, 0.7365], ["Mg", 0.5515, 0.973, 0.8886], ["Mg", 0.8197, 0.3418, 0.9455], ["O", 0.9902, 0.5906, 0.6713], ["Mg", 0.9954, 0.7573, 0.654], ["Mg", 0.4892, 0.65, 0.9468], ["O", 0.6036, 0.6771, 0.9144], ["O", 0.1388, 0.7862, 0.6279], ["P", 0.16, 0.207, 0.8743], ["O", 0.481, 0.991, 0.9599], ["O", 0.3206, 0.8352, 0.6708], ["O", 0.4044, 0.7918, 0.7875], ["O", 0.6887, 0.5143, 0.7967], ["O", 0.5789, 0.7058, 0.8021], ["O", 0.7081, 0.9837, 0.9113], ["O", 0.3619, 0.6309, 0.8275], ["Mg", 0.394, 0.0912, 0.8612], ["O", 0.2631, 0.9126, 0.8373], ["O", 0.6049, 0.1884, 0.8869], ["Mg", 0.5034, 0.348, 0.9438], ["O", 0.5407, 0.1322, 0.828], ["P", 0.81, 0.6892, 0.7307], ["O", 0.5155, 0.5543, 0.6268], ["O", 0.3772, 0.6235, 0.7161], ["O", 0.1656, 0.486, 0.92], ["O", 0.874, 0.8812, 0.8939], ["O", 0.5673, 0.9117, 0.8493], ["Mg", 0.0399, 0.53, 0.9004], ["Mg", 0.7867, 0.8607, 0.9326], ["O", 0.6475, 0.4245, 0.6788], ["O", 0.1871, 0.3609, 0.7183], ["P", 0.1626, 0.481, 0.9513], ["P", 0.0447, 0.7797, 0.9417], ["O", 0.2208, 0.1773, 0.7608], ["O", 0.1629, 0.8054, 0.9634], ["O", 0.9819, 0.0603, 0.7329], ["O", 0.5422, 0.4248, 0.9059], ["P", 0.3, 0.4816, 0.7], ["O", 0.966, 0.6623, 0.8063], ["O", 0.1436, 0.2737, 0.6293], ["O", 0.8103, 0.181, 0.9625], ["O", 0.0249, 0.1088, 0.8567], ["P", 0.5227, 0.6938, 0.638], ["Mg", 0.9582, 0.552, 0.8384], ["Mg", 0.5808, 0.7917, 0.7047], ["O", 0.641, 0.8282, 0.9622], ["Mg", 0.3304, 0.9837, 0.936], ["O", 0.9578, 0.0028, 0.9597], ["O", 0.8602, 0.2752, 0.6521], ["O", 0.5777, 0.9512, 0.6772], ["Mg", 0.185, 0.8093, 0.873], ["O", 0.1709, 0.1583, 0.6729], ["O", 0.3848, 0.6862, 0.6296], ["O", 0.6661, 0.3524, 0.9611]]}, "definitions": "The barrier for holes is the channel's valence edge less the insulator's, and that for electrons is the insulator's conduction edge less the channel's. By our own rule, the glass's valence edge passes over one filled level for every 20 anions, which in oxides usually puts it 0.2 to 0.7 eV under the highest, and with nitrogen can put it further. Its conduction edge passes over up to as many empty levels that are spread over fewer than ten atoms.", "run_times": ["r²SCAN and HSE06 on the channel's crystal (4 atoms): 11 s on 16 vCPUs (Intel Xeon).", "melt, quench and vibrations of the glass with PET-MAD, 6 runs (115 atoms): 2,301 to 2,423 s each on 4 vCPUs (AMD EPYC).", "r²SCAN relaxation of the glass in the DFT code, 6 runs (115 atoms): 158 to 1,501 s each on 16 vCPUs (Intel Xeon).", "levels of the glass in the DFT code, once with HSE06 and twice with dielectric-dependent PBE0, 6 runs (115 atoms): 297 to 558 s each on 16 vCPUs (Intel Xeon).", "melt and quench of the insulator on the channel with PET-MAD, 10 runs (307 atoms): 1,488 to 4,299 s each on 16 vCPUs (AMD EPYC).", "r²SCAN relaxation of the stack in the DFT code, 10 runs (397 atoms): 454 to 1,631 s each on 16 vCPUs (Intel Xeon)."]}